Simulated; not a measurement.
{"film": "amorphous In–Ga oxide (In:Ga = 2:1)", "defect": "one H in an oxygen vacancy", "method": "Plane-wave PAW DFT in VASP 6.6.1, with the potentials In_d, Ga_d_GW, Zn, O and H, at 450 eV, in a periodic amorphous cell of about 72 metal atoms, made self-consistent at the one k-point (¼, ¼, ¼). Each run begins with a rough one in PBEsol, which in a charged cell gives a BRMIX warning, as it starts from neutral atoms. Every run is a single point at a structure that r²SCAN relaxed in our DFT code, in a cell that a learned potential had quenched. A defect's structure is a minimum from a search about one site. It needn't be the lowest there, nor its charge the stable one. The cell has one defect for about 100 O, and a uniform background cancels any charge. Its O are matched to the perfect film's by the least movement, which also names any vacant site, and a distance from the defect is from the nearest of that site and its H. r²SCAN and LAK are meta-GGAs, and HSE06 is a screened hybrid. A shift is a core electron's binding energy, as XPS sees it, less its element's mean in the perfect cell. An initial-state shift has no hole, and is that of the depth of r²SCAN's 1s level, for the metals too. A shift with the hole comes from the cost in total energy of taking an electron from one atom's O 1s, In 3d, Ga 2p or Zn 2p shell and out of the cell, while the valence electrons relax, without spin, and the atoms and the other core electrons are held. That cost less the 1s level's depth is set against its mean over eight O, or two atoms of that metal, drawn at random from the perfect cell, and the difference is added to the initial-state shift. A defect's cell is aligned with the perfect one on the levels of the half of the atoms that lie furthest from the defect. The atoms described are any hydroxyl's O, the nearest metal to any H on metal and, where electrons are trapped, the nearby metal or pair of metals whose spheres gain most s electrons in r²SCAN. Beside an H, those must also match the metals that hold the electrons in our DFT code. If that leaves no O or no metal, the most changed one is added, which is that within 4 Å whose 1s level the defect moves most, up or down. In, Ga and Zn count as bonded to O within 2.65, 2.35 and 2.5 Å, and to H within 2.45, 2.2 and 2.25, and H to O within 1.3.", "film's_making": "The film is modelled by 8 cubic, periodic and stoichiometric cells of 180 atoms, with no surface and no hydrogen of their own. A learned potential cooled each from a melt, at 10 K/ps from 1,900 to 700 K, at no pressure. r²SCAN relaxed the cells to zero pressure, though a cube keeps a shear stress of about 1 GPa, and aged them: it put a vacancy (neutral, and +2) or a proton at each O, or a hydride beside each metal atom, relaxed, undid that and relaxed again, and kept any form that was over 0.04 eV lower with no O–O or metal–metal bond. A wider search can still find lower ones. A sputtered or ALD film isn't made so, and its structure may differ.", "known_errors": "An initial-state shift can have the wrong sign beside a defect: in our first 450 or so defects, r²SCAN's hole added 0.4 to 1.0 eV at a hydroxyl, and took 0.3 to 1.0 eV from a metal with trapped electrons, 0.2 ± 0.1 from a hydride's metal and 0.1 ± 0.2 from an O beside a vacancy. Beside a charged defect that was alone, with no free carriers, the shifts would be roughly 0.2 eV higher for each positive charge and lower for each negative one, which can be 100% of them, and that isn't added. The few drawn atoms leave the zero of the shifts with a hole unsure by about 0.04 eV, or 8% of a shift of 0.5 eV. In five defects' cells, a cutoff of 600 eV or four k-points moved r²SCAN's shifts by at most 0.01 eV, or 2% of their mean size. Between gases, such shifts were within about 5% of those of PySCF with all electrons, though each metal had only two or three gases. No larger cell was tried, and no second code has repeated a film.", "lab_check": "Against hydroxyls' measured O 1s shifts in eight crystalline hydroxides and oxyhydroxides, r²SCAN's were 14% (0.16 eV) off on average, mostly too small, which passes our bar of 25%. LAK's and HSE06's were 12% off. In amorphous InGaZnO₄, ZnGa₂O₄ and ZnAl₂O₄, seven separations of O 1s from a metal's line, less the same in that metal's own oxide, were 92% (0.23 eV) off in r²SCAN, which misses that bar, though the sources themselves scatter by 0.1 to 0.3 eV. The shifts of metal–metal bonds in GaSe and InSe had the right sign and were 33% too small, but are too few for a test. No shift at a vacancy or a hydride was checked.", "series": "XPS shifts: single H atoms in oxygen vacancies in amorphous In–Ga oxide (In:Ga = 2:1)", "cell": {"name": "cell 2, site 149", "atoms_with_no_defect": "In48 Ga24 O108", "side_Å": 13.15, "film's_density_g/cm³": 6.44}, "charge": "+1", "hydrogen_is": "H on metal", "metals_about_the_vacant_site_in_the_perfect_film": "In4", "atoms_within_4_Å_of_the_defect_or_described_below,_by_their_numbers_in_this_cell,_xyz_in_Å": "the vacant site: -0.04 -0.17 -0.24; H 179: 0.00 0.00 0.00; In 5: 1.51 1.14 -0.04; In 34: -1.01 -1.36 1.28; In 20: -1.14 0.89 -1.97; O 164: 0.04 -0.78 -2.66; O 161: -1.81 -2.00 -0.54; In 32: 0.18 -2.56 -1.34; O 107: 0.62 -2.64 0.73; O 167: 0.24 2.44 -1.27; O 125: 0.51 -0.51 2.77; O 108: 0.75 2.35 1.58; O 90: 2.43 0.09 -1.85; O 96: -2.74 1.13 -0.67; O 145: -2.19 0.13 2.18; O 149: 2.99 -0.34 0.77; In 44: -0.82 1.53 2.97; In 21: 2.10 -1.86 2.10; O 137: -1.95 2.81 1.58; O 80: -2.67 -0.46 -2.94; Ga 50: 1.73 -0.35 -3.62; O 73: 2.44 -2.94 -1.29; In 0: -0.56 3.87 0.47", "atoms": [{"line": "O 1s of atom 164", "is": "the most changed O within 4 Å", "neighbours_(and_how_many_O_each_metal_has)": "Ga at 1.99 Å (5 O), In at 2.15 Å (5 O), In at 2.22 Å (6 O), In at 2.23 Å (5 O)", "from_the_defect_Å": 2.49, "in_the_perfect_film": "Ga at 1.94 Å (5 O), In at 2.18 Å (6 O), In at 2.19 Å (5 O), In at 2.24 Å (7 O)", "moved_from_there_Å": 0.23, "initial-state_shift_in_r²SCAN_eV": 0.46, "of_which_the_change_from_the_perfect_film_eV": 0.47, "shift_with_the_hole_eV": {"r²SCAN": 0.3, "LAK": 0.28, "HSE06": 0.31}}, {"line": "In 3d of atom 5", "is": "the nearest metal to an H on metal", "neighbours": "O at 2.16, 2.19, 2.24, 2.24 and 2.29 Å; H at 1.89 Å; nearest metal In at 3.29 Å", "from_the_defect_Å": 1.89, "in_the_perfect_film": "O at 2.08, 2.12, 2.24, 2.25, 2.25 and 2.35 Å; nearest metal In at 3.24 Å", "moved_from_there_Å": 0.1, "initial-state_shift_in_r²SCAN_eV": 0.33, "of_which_the_change_from_the_perfect_film_eV": 0.26, "shift_with_the_hole_eV": {"r²SCAN": 0.09, "LAK": 0.13, "HSE06": 0.08}}], "other_atoms_within_4_Å": {"columns": "the atom (and its neighbours), its distance from the defect in Å, its initial-state shift in r²SCAN, and the change in that from the perfect film, in eV", "rows": ["In 34 (5 O and 1 H, was 6 O) 2.12 0.09 0.30", "In 20 (5 O and 1 H, was 6 O) 2.30 0.20 0.42", "O 161 (In3) 2.56 0.01 0.26", "In 32 (6 O, was 7 O) 2.64 0.21 0.00", "O 107 (In3Ga) 2.74 0.00 0.19", "O 167 (In4, was In5) 2.76 0.00 0.01", "O 125 (In4Ga) 2.86 -0.07 -0.04", "O 108 (In4) 2.94 -0.14 0.08", "O 90 (In3Ga) 2.96 0.12 0.03", "O 96 (In3) 3.03 -0.59 0.22", "O 145 (In3Ga) 3.09 0.03 0.03", "O 149 (In4) 3.10 0.59 0.09", "In 44 (6 O) 3.44 0.05 0.02", "In 21 (6 O) 3.51 -0.32 -0.05", "O 137 (In2Ga) 3.77 -0.48 0.10", "O 80 (In3Ga) 3.78 0.16 0.08", "Ga 50 (5 O) 3.81 -0.13 0.08", "O 73 (In3Ga) 3.86 0.63 0.06", "In 0 (7 O) 3.94 -0.17 0.15"]}, "initial-state_shifts_in_r²SCAN_of_the_cell's_107_O": {"mean_change_from_the_perfect_film_of_the_13_within_4_Å_eV": 0.12, "greatest_eV": {"here": 0.82, "at_the_same_sites_in_the_perfect_film": 0.73}, "number_over_+0.8_eV": {"here": 2, "at_the_same_sites_in_the_perfect_film": 0}}, "rough_addition_to_the_shifts_beside_the_defect_if_it_were_alone,_with_no_background_or_free_carriers,_as_a_point_charge_in_the_film's_calculated_static_permittivity_eV": 0.17, "mean_seconds_for_one_hole_on_16_vCPUs,_with_the_last_two_starting_from_r²SCAN's_orbitals": {"the start in PBEsol": 330, "r²SCAN": 416, "LAK": 558, "HSE06": 2599}, "run_times": ["r²SCAN ground state, with core levels and field gradients, in VASP, 2 runs (180 atoms): 750 to 943 s each on 16 vCPUs (AMD EPYC).", "single points with a core hole in r²SCAN, then LAK, then HSE06, in VASP, 2 runs (180 atoms): 3,196 to 4,612 s each on 16 vCPUs (AMD EPYC, Intel Xeon).", "LAK ground state, with core levels and field gradients, in VASP (180 atoms): 1,005 s on 16 vCPUs (AMD EPYC).", "HSE06 ground state, with core levels and field gradients, in VASP (180 atoms): 3,152 s on 16 vCPUs (Intel Xeon)."]}